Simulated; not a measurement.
{"formula": "CrMnCoGa", "space_group": "F-43m", "property": "relaxed structure and formation energy", "method": {"name": "r²SCAN", "program": "dft", "known_error": "On magnetic metals in our tests, it missed measured formation enthalpies by 0.08 eV per atom and volumes by 2% on average. Its competing phases and elements may have used any of our builds. Put on one zero, their energies agreed within 0.13 meV per atom in nine of ten, but about one magnetic run in fifty ended in another state."}, "notes": ["A learned potential took the relaxation's first steps, and DFT finished it. No distortion of lower symmetry was looked for, except any that an order of spins or orbitals brings, so the crystal may be unstable against one.", "The hull is built from a list of measured and predicted phases of these elements, in the same method. Most of those were relaxed by a learned potential and then loosely by DFT, which in a few left the potential's cell as it was.", "In our tests the cohesive energies of 22 transition metals missed by 0.4 eV per atom on average, and a compound carries its elements' errors in proportion.", "The states at the Fermi level are averaged over about 0.1 eV.", "Our list of phases has no other structure of this formula, so none was compared.", "r²SCAN puts the magnetic metals Cr, Fe and Co too low in energy beside many of their compounds, so one that has been made can seem unstable, most of all where that element is among its competing phases. In our tests, the formation energies of CoSb, Co₂P, Zr₂Co, HfCo₂, FeGe, FeSi and Cr₃Si lay about 0.1 to 0.2 eV per atom above measured ones, but those of Pt's alloys with Cr or Fe (CrPt₃, FePt, FePt₃ and Fe₃Pt) lay about as far below.", "r²SCAN can give a metal moments that are too large, or that the real one lacks, and can choose the wrong order."], "structure": {"cell": {"a": 5.902}, "sites": [["Cr", "4a", 0, 0, 0], ["Mn", "4c", 0.25, 0.25, 0.25], ["Co", "4b", 0.5, 0.5, 0.5], ["Ga", "4d", 0.75, 0.75, 0.75]], "relaxed_in": "r²SCAN", "before_relaxation": {"source": "a calculated one from the Alexandria database", "space_group": "F-43m", "cell": {"a": 5.839}, "sites": [["Cr", "4a", 0, 0, 0], ["Mn", "4c", 0.25, 0.25, 0.25], ["Co", "4b", 0.5, 0.5, 0.5], ["Ga", "4d", 0.75, 0.75, 0.75]]}}, "values": {"formation_energy_eV_per_atom": -0.199, "energy_above_hull_meV_per_atom": 0, "cohesive_energy_eV_per_atom": 3.77, "band_gap_eV": 0.0, "states_at_fermi_level_per_eV_per_atom": 0.35, "unenhanced_sommerfeld_coefficient_mJ_per_K2_per_mol_of_atoms": 0.83, "density_g_per_cm3": 7.61, "volume_Å3_per_atom": 12.85, "magnetic_order": "ferrimagnetic", "kind_of_order_is_decided_in_this_method": true, "net_moment_μB_per_formula_unit": 1.11, "dimensions_of_bonding": 3, "is_polar": false, "nearest_neighbours_Å": {"Cr–Ga": 2.56, "Cr–Mn": 2.56, "Mn–Co": 2.56}, "neighbours": {"Cr": "4 Mn at 2.56 Å, 4 Ga at 2.56 Å and 6 Co at 2.95 Å", "Mn": "4 Co at 2.56 Å, 4 Cr at 2.56 Å and 6 Ga at 2.95 Å", "Co": "4 Mn at 2.56 Å, 4 Ga at 2.56 Å and 6 Cr at 2.95 Å", "Ga": "4 Cr at 2.56 Å, 4 Co at 2.56 Å and 6 Mn at 2.95 Å"}, "lowest_mixture_of_other_formulas": [{"formula": "Mn2CoGa", "space_group": "Cmcm", "share_of_atoms": 0.375, "formation_energy_eV_per_atom": -0.277, "structure_is_from": "our own calculations"}, {"formula": "Cr4Ga", "space_group": "I4/m", "share_of_atoms": 0.312, "formation_energy_eV_per_atom": -0.062, "structure_is_from": "Alexandria"}, {"formula": "Mn2Co5Ga3", "space_group": "R-3m", "share_of_atoms": 0.312, "formation_energy_eV_per_atom": -0.221, "structure_is_by_analogy": true}], "energy_above_that_mixture_meV_per_atom": -7}, "notes_on_the_results": {"notes": ["The formation energy is relative to antiferromagnetic bcc Cr, antiferromagnetic δ-Mn (lower in r²SCAN than its usual form), ferromagnetic fcc Co (lower in r²SCAN than its usual form) and α-Ga."]}, "run_times": {"relaxation_and_ground_state": ["The learned potential PET-OMat, first guess at the structure, which DFT may not use (4 atoms): 13 s on 4 vCPUs (AMD EPYC).", "r²SCAN single point, 11 runs (spin-polarised): from 6 s (4 atoms, 6×6×6 k-mesh) to 21 s (8 atoms, 512 k-points, light settings) on 4 vCPUs (AMD EPYC), summing to 2.1 min.", "r²SCAN relaxation, 2 runs (4 atoms, 9×9×9 k-mesh, spin-polarised): 14 s (5 steps) and 14 s (6 steps) on 4 vCPUs (AMD EPYC).", "r²SCAN relaxation, 4 runs (spin-polarised): from 9 s (4 atoms, 16×16×16 k-mesh, 2 steps) to 42 s (8 atoms, 392 k-points, 18 steps) on 16 vCPUs (AMD EPYC), summing to 75 s.", "r²SCAN single point with band energies (4 atoms, 16×16×16 k-mesh, bands at 145 k-points, spin-polarised): 25 s on 4 vCPUs (AMD EPYC).", "Together these used 33 vCPU-minutes."]}}